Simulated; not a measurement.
{"formula": "Fe2CoSnC", "space_group": "Cmmm", "property": "Mössbauer parameters", "of": {"nucleus": "119Sn"}, "method": {"name": "r²SCAN", "program": "dft", "known_error": "In our tests its isomer shifts missed 27 measured ones by 0.12 mm/s on average, and its splittings were typically a quarter off, and too large for tin(II)."}, "notes": ["The parameters are for atoms at rest. Velocities are for the γ ray of 23.87 keV. The splitting has the sign of eQVzz, for the excited level's tabulated quadrupole moment Q of −132 mb (Stone, IAEA, INDC(NDS)-0833, 2021).", "The hyperfine field rests on the calculated magnetic order, leaves out its orbital and dipolar parts, and isn't given as a value. At Sb in Pd₂MnSb it was 15% too large (Phys. Rev. C 13, OSTI 7362589).", "The isomer shift is against CaSnO₃ or SnO₂, from the density at the nucleus by a straight line that is fitted to the measured shifts of 27 sites. How well it ranks similar crystals hasn't been tested.", "Spin–orbit coupling is left out, which can move the gradients at and beside Sn. In our tests it moved some heavy elements' by next to nothing, and Bi's in Bi₂Se₃ by over half.", "The gradients are those of the magnetic state, whose order, uneven filling of the orbitals or slight distortion can give a site a gradient or an asymmetry that the structure's symmetry forbids.", "The remaining notes are on the crystal's structure and ground state.", "r²SCAN puts the magnetic metals Cr, Fe and Co too low in energy beside many of their compounds, so one that has been made can seem unstable, most of all where that element is among its competing phases. r²SCAN puts grey tin, the reference for Sn, about 0.1 eV per atom too far below white tin, the metal (against the real difference in Mehl et al., arXiv:2010.07168). So a metal's formation energy can be about 0.1 eV too high for each Sn atom, as our fit to measured intermetallics also finds, with a wide scatter. That changes its energy above the hull only where elemental Sn is a competing phase.", "r²SCAN can give a metal moments that are too large, or that the real one lacks, and can choose the wrong order."], "structure": {"cell": {"a": 5.32, "b": 5.695, "c": 3.89}, "sites": [["Fe", "4e", 0.25, 0.25, 0], ["Co", "2c", 0.5, 0, 0.5], ["Sn", "2d", 0, 0, 0.5], ["C", "2b", 0.5, 0, 0]], "relaxed_in": "r²SCAN", "starting_structure": "a calculated one from the Alexandria database"}, "values": {"sites": {"Sn": {"isomer_shift_mm_per_s": 1.45, "quadrupole_splitting_mm_per_s": -0.44, "Vzz_1e21_V_per_m2": 5.13, "asymmetry": 0.45, "Vzz_axis": "along b (towards a neighbouring Co)", "contact_hyperfine_field_T": null}}}, "ground_state": {"method": "r²SCAN", "program": "dft", "energy_above_hull_meV_per_atom": 265, "magnetic_order": "antiferromagnetic"}, "notes_on_the_results": {"notes": ["At Sn the calculation gives a contact hyperfine field of zero.", "By Löwdin's projections, Sn's valence shell holds 1.44 s and 3.08 p electrons, of which the p orbital along the axis of Vzz holds 1.01 electrons, and the two across it 1.04 each on average. These counts move charge from anions to cations, so they compare only between sites with like neighbours, and to about 0.03 electron. In our tests an imbalance of under 0.2 electron followed the gradient poorly. In a few test crystals an s electron was worth about +3.6 mm/s of shift, and a p electron −0.4.", "The remaining notes are on the crystal's structure and ground state.", "The crystal's relaxation began in space group P4/mmm with 5 atoms in the primitive cell, and didn't keep that symmetry."]}, "run_times": {"this_property": ["r²SCAN single point with electric field gradients, 2 runs (10 atoms, spin-polarised): 92 s (1,536 k-points) and 3.2 min (3,456 k-points) on 16 vCPUs (Intel Xeon).", "r²SCAN single point (10 atoms, 800 k-points, spin-polarised): 47 s on 16 vCPUs (Intel Xeon).", "Together these used 88 vCPU-minutes."]}}